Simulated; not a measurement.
{"formula": "CoPd2Se4", "space_group": "Imma", "property": "plasma frequency and Fermi velocity", "method": {"name": "r²SCAN", "program": "The DFT code and BoltzTraP2 26.3.1", "known_error": "In our tests on 28 metals, its plasma frequencies missed the measured ones by 13% in the median and were mostly too high, most of all in the magnets Fe and FeSn, at 1.7 and 2.6 times the measured."}, "notes": ["BoltzTraP2 interpolated the bands from 125 irreducible k-points. The sums over the Fermi surface are at 300 K, without spin–orbit coupling. The plasma frequency is Drude's, unscreened. All electrons are taken to have one mean free path λ, which isn't calculated. Correlations that make electrons heavier are left out."], "values": {"plasma_frequency_eV": 2.85, "rms_fermi_velocity_1e5_m_per_s": 3.83, "resistivity_times_mean_free_path_1e-16_ohm_m2": 24.5, "lowest_plasma_frequency_eV": 2.67, "highest_plasma_frequency_eV": 3.08, "resistivity_times_mean_free_path_along_best_axis_1e-16_ohm_m2": 22.1, "resistivity_times_mean_free_path_along_worst_axis_1e-16_ohm_m2": 26.5}, "structure": {"cell": {"a": 7.151, "b": 7.417, "c": 10.291}, "sites": [["Co", "4c", 0.25, 0.25, 0.25], ["Pd", "4a", 0, 0, 0], ["Pd", "4e", 0, 0.25, 0.6304], ["Se", "8h", 0, 0.0351, 0.2445], ["Se", "8i", 0.2347, 0.25, 0.0193]], "relaxed_in": "r²SCAN", "starting_structure": "a calculated one from the Alexandria database"}, "ground_state": {"method": "r²SCAN", "program": "dft", "energy_above_hull_meV_per_atom": 20, "magnetic_order": "none"}, "notes_on_the_results": {"notes": ["The plasma frequency is 3.08 eV along b, 2.79 along c and 2.67 along a, with a root mean square of 2.85. On their own k-mesh, these sums have 0.41 states per eV and atom at the Fermi level.", "The resistivity times λ is 22.1 × 10⁻¹⁶ Ω m² along b, 25.2 along c and 26.5 along a, with a harmonic mean of 24.5."]}, "run_times": {"this_property": ["r²SCAN single point with band energies, 3 runs (14 atoms, 192 k-points): from 10 s (bands at 58 k-points) to 58 s (bands at 320 k-points) on 16 vCPUs, summing to 89 s.", "BoltzTraP2, band interpolation and Boltzmann transport, 2 runs (14 atoms, 6 bands): 2 s (58 irreducible k-points) and 2 s (125 irreducible k-points) on 4 vCPUs (AMD EPYC).", "Together these used 24 vCPU-minutes."]}}